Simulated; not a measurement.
{"formula": "Li2ZrCl6", "space_group": "P-31c", "property": "refractive index and optical absorption", "method": {"name": "r²SCAN+rVV10 by independent particles, moved to HSE06's gap, without excitons, local fields, phonons or spin–orbit coupling", "program": "dft", "known_error": "In our tests on 54 crystals with direct gaps over 1.2 eV, it missed the refractive index measured below the gap by 3% on average, while Abbe numbers were about a quarter too high, and absorption near the edge was often only half the measured."}, "notes": ["Local fields would lower the index and the absorption most for light polarised perpendicular to its layers. In our tests on four layered semiconductors, that index less the one within the layers was 0.2 to 0.6 too high, so a large birefringence may be half the real one, and a small one many times too small or of the wrong sign.", "The onsets rest on HSE06's gap, which is too narrow in such halides, and leave out excitons, which lower a real edge and so take back part of that error. In our tests on five, that gap lay from 1.5 eV under the measured edge of absorption to 0.3 above it.", "The remaining notes are on the crystal's structure and ground state.", "The gap of a halide in r²SCAN+rVV10 is typically 25 to 35% too narrow, by our tests."], "structure": {"cell": {"a": 6.308, "c": 11.664}, "sites": [["Li", "2a", 0, 0, 0.25], ["Li", "2c", "1/3", "2/3", 0.25], ["Zr", "2d", "2/3", "1/3", 0.25], ["Cl", "12i", 0.0094, 0.3423, 0.6304]], "relaxed_in": "r²SCAN+rVV10", "starting_structure": "a guess, made by putting other elements into another crystal's structure, and relaxing or resizing it with learned potentials"}, "values": {"refractive_index_at_long_wavelengths": 1.85, "electronic_permittivity": 3.41, "refractive_index_at_589_nm": 1.89, "refractive_index_at_589_nm_by_polarisation": {"across c": 1.9, "along c": 1.87}, "birefringence_at_long_wavelengths": 0.028, "birefringence_at_589_nm": 0.03, "abbe_number": 27, "onset_of_direct_absorption_at_1_per_μm_eV": 4.94, "onset_above_band_gap_eV": 0.11, "onset_of_direct_absorption_at_10_per_μm_eV": 5.1, "direct_absorption_at_589_nm_per_μm": 0, "efficiency_of_an_ideal_solar_cell_0.5_μm_thick_by_direct_absorption_percent": 0.0}, "ground_state": {"method": "r²SCAN+rVV10", "program": "dft", "energy_above_hull_meV_per_atom": 0, "magnetic_order": "none"}, "notes_on_the_results": {"notes": ["Every transition is moved up by 0.90 eV, which makes the least direct gap 4.93 eV, as in HSE06. The band gap in HSE06 is 4.83 eV, and without phonons nothing is absorbed between the two.", "The transition across r²SCAN+rVV10's least direct gap, at Γ, is weak: its Kane energy 2|p|²/m is 0.58 eV, as a mean over polarisations (0.00 across c and 1.7 along c). The first transition at that point whose mean Kane energy is 1 eV or more lies 0.35 eV higher.", "Some polarisation reaches 1 per μm at 4.93 eV, and at 5.02 eV all of them do, a spread of 0.09 eV. By axis, it is first reached at 5.02 eV across c and 4.93 eV along c.", "Up to 12 eV, the mean ε₂, smoothed by 0.1 eV, has peaks of 4.5 at 5.4 eV, 3.9 at 8.0 eV and 3.6 at 8.7 eV.", "The remaining notes are on the crystal's structure and ground state.", "An estimate puts this formula's other structure higher. It rests on a stored DFT result in the DFT code's r²SCAN, shifted by a fit to the scale of the DFT code's r²SCAN+rVV10. Only the shift depends on a structure that a learned potential relaxed."]}, "run_times": {"this_property": ["HSE06 single point with band energies (18 atoms, 18 k-points, bands at 2 k-points): 20 s on 16 vCPUs (Intel Xeon).", "r²SCAN+rVV10 single point with independent-particle optics (18 atoms, 48 k-points, 146 bands, k·p interpolation between the k-points): 1.7 min on 4 vCPUs (Intel Xeon).", "r²SCAN+rVV10 single point with independent-particle optics (18 atoms, 48 k-points, 1 k-point for the optics, 49 empty bands): 44 s on 4 vCPUs (Intel Xeon).", "Together these used 15 vCPU-minutes."]}}